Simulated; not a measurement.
{"formula": "TaV5Sn2", "space_group": "P-4m2", "property": "electric field gradients and quadrupole couplings", "method": {"name": "r²SCAN", "program": "dft", "known_error": "In our tests on 74 crystals, none a known magnet or with a U, 83 quadrupole couplings lay typically 10% from the measured ones, but small ones can be far off, and in four salts with nearly degenerate d orbitals Fe's Mössbauer splittings were mostly 1.6 to 3 times too large."}, "notes": ["The gradients are for atoms at rest. Vzz is the tensor's principal value of largest size. A coupling is the size of eQVzz/h, for the isotope's tabulated quadrupole moment Q (Stone, IAEA, INDC(NDS)-0833, 2021). A site's number counts its element's sites in the structure's order.", "Spin–orbit coupling is left out, which can move the gradients at and beside Ta and Sn. In our tests it moved some heavy elements' by next to nothing, and Bi's in Bi₂Se₃ by over half.", "The remaining notes are on the crystal's structure and ground state.", "r²SCAN can give a metal moments that are too large, or that the real one lacks, and can choose the wrong order."], "caution": "Some of these results are doubtful; see the notes after them.", "structure": {"cell": {"a": 5.023, "c": 5.113}, "sites": [["Ta", "1a", 0, 0, 0], ["V", "1d", 0, 0, 0.5], ["V", "4k", 0.2448, 0.5, 0.2338], ["Sn", "2g", 0, 0.5, 0.7313]], "relaxed_in": "r²SCAN", "starting_structure": "a calculated one from the Open Quantum Materials Database"}, "values": {"sites": {"Ta": {"Vzz_1e21_V_per_m2": 3.2, "asymmetry": 0.9, "isotope": "181Ta", "quadrupole_coupling_size_MHz": 246, "highest_NQR_line_MHz": 48.0}, "V1": {"Vzz_1e21_V_per_m2": -2.97, "asymmetry": 0.34, "Vzz_axis": "at 14° to its shortest bond (to Ta)", "isotope": "51V", "quadrupole_coupling_size_MHz": 3.73, "highest_NQR_line_MHz": 0.789}, "V2": {"Vzz_1e21_V_per_m2": -1.86, "asymmetry": 0.9, "Vzz_axis": "at 20° to its shortest bond (to V)", "isotope": "51V", "quadrupole_coupling_size_MHz": 2.34, "highest_NQR_line_MHz": 0.458}, "Sn": {"Vzz_1e21_V_per_m2": -4.14, "asymmetry": 0.38}}}, "ground_state": {"method": "r²SCAN", "program": "dft", "energy_above_hull_meV_per_atom": 55, "magnetic_order": "antiferromagnetic", "kind_of_order_is_decided_in_this_method": false}, "notes_on_the_results": {"notes": ["By Löwdin's projections, V1's d orbitals hold 4.00 electrons, and dxy + dx²−y² − (dxz + dyz)/2 − dz² is −0.21, with z along the axis of Vzz; V2's d orbitals hold 3.97 electrons, and dxy + dx²−y² − (dxz + dyz)/2 − dz² is −0.17, with z along the axis of Vzz. These counts move charge from anions to cations, so they compare only between sites with like neighbours, and to about 0.03 electron. A positive imbalance makes Vzz more positive, but uneven p orbitals, which aren't counted, often outweigh it.", "At Ta and Sn, a coarser mesh of k-points may change the gradient by up to a quarter, or by 0.04 × 10²¹ V/m² where it is small.", "The gradients are those of the magnetic state, whose order, uneven filling of the orbitals or slight distortion can give a site a gradient or an asymmetry that the structure's symmetry forbids. Where it makes a site's atoms differ, the largest is given. Vzz runs from −1.86 to −1.49 at V2 and from −4.14 to −3.04 at Sn. An NQR line leaves out the hyperfine field of that order, which would split it.", "Where the asymmetry is near 1, Vzz's sign and axis say little.", "The remaining notes are on the crystal's structure and ground state.", "The magnetic order is undecided, since the lowest states are too close to rank with confidence.", "In its magnetic order, a distortion strains the crystal by up to 0.4% and shifts atoms by up to 0.06 Å, which is averaged out in the structure that is given."]}, "run_times": {"this_property": ["r²SCAN single point with electric field gradients, 2 runs (16 atoms, spin-polarised): 3.2 min (350 k-points) and 8.3 min (756 k-points) on 16 vCPUs (AMD EPYC).", "r²SCAN single point (16 atoms, 400 k-points, spin-polarised): 3.9 min on 16 vCPUs (AMD EPYC).", "Together these used 4.1 vCPU-hours."]}}